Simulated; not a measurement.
{"formula": "FeRh4Zn2In", "space_group": "P4/mmm", "property": "orbital make-up of the electronic states", "method": {"name": "r²SCAN, with Löwdin's projections of the states", "program": "our DFT code", "known_error": "In our tests on 61 crystals, our DFT code and VASP agreed within 0.05 eV on a centre and 1 point on a share nine times in ten, but another choice of orbitals often changes a share by 10 to 60% of itself, and typically moves a centre by 0.1 eV, or by 0.3 for an early metal's d and 0.7 for a metal's p."}, "notes": ["Our DFT code projects the states on free atoms' orbitals, made orthogonal by Löwdin's method, and our own script averages over energy, so counts and shares are approximate.", "A shell's centre is the mean energy of the middle 80% of its filled states, over all its element's atoms, and its marks are the means around their 10% and 90% points. Its count includes its share of the bonds, so a formally empty shell has one too.", "In our tests against measurement (in arXiv:1505.05245 and arXiv:2007.11150), r²SCAN put the d states of Zn and Cd 1.6 to 3.2 eV too high.", "Energies are from the Fermi level, and states are counted down to −12 eV, or −17 for Zn 3d, In 5s and In 5p. A shell may have gaps between its marks, so its centre is a mean and needn't be a level. Weight in a distant band can pull a mark far out, and the centre too.", "Densities of states are of both spins, and are converged to about 5%, except beside narrow peaks and in dips. Those at the Fermi level are averaged over about 0.1 eV, so beside a steep edge they take in its tail.", "The rest of the states lies in shells that aren't named, such as most elements' outer s, or in no orbital, as between the atoms. Most metals' empty p shells aren't projected on, so their neighbours' counts and shares take in part of that weight.", "These states are calculated without spin–orbit coupling, which would split In 5p.", "The remaining notes are on the crystal's structure and ground state.", "r²SCAN puts the magnetic metals Cr, Fe and Co too low in energy beside many of their compounds, so one that has been made can seem unstable, most of all where that element is among its competing phases.", "r²SCAN can give a metal moments that are too large, or that the real one lacks, and can choose the wrong order."], "structure": {"cell": {"a": 4.286, "c": 6.14}, "sites": [["Fe", "1a", 0, 0, 0], ["Rh", "4i", 0, 0.5, 0.2383], ["Zn", "1b", 0, 0, 0.5], ["Zn", "1c", 0.5, 0.5, 0], ["In", "1d", 0.5, 0.5, 0.5]], "relaxed_in": "r²SCAN", "starting_structure": "a calculated one from the Open Quantum Materials Database"}, "values": {"filled_shells": {"Fe 3d": {"electrons_per_atom": 6.4, "centre_eV": -3.68, "lower_mark_eV": -5.1, "upper_mark_eV": -1.3}, "Rh 4d": {"electrons_per_atom": 8.6, "centre_eV": -2.22, "lower_mark_eV": -4.6, "upper_mark_eV": -0.7}, "Zn 3d": {"electrons_per_atom": 10.0, "centre_eV": -6.9, "lower_mark_eV": -7.1, "upper_mark_eV": -6.1}, "In 5s": {"electrons_per_atom": 1.2, "centre_eV": -6.55, "lower_mark_eV": -8.6, "upper_mark_eV": -2.7}, "In 5p": {"electrons_per_atom": 2.4, "centre_eV": -3.76, "lower_mark_eV": -6.8, "upper_mark_eV": -1.0}}, "states_at_the_fermi_level_per_eV_per_atom": 0.35, "mean_states_per_eV_per_atom_in_ranges_from_the_fermi_level": {"−1.5 to 0 eV": 1.12, "−0.3 to 0 eV": 0.44, "0 to 0.3 eV": 0.26, "0 to 1.5 eV": 0.42}, "shares_at_the_fermi_level_percent": {"Rh 4d": 69, "Fe 3d": 10, "In 5p": 5, "In 5s": 1, "Zn 3d": 1, "the rest": 15}, "states_at_the_fermi_level_per_eV_per_atom_of_its_element": {"Fe 3d": 0.26, "Rh 4d": 0.48, "Zn 3d": 0.011, "In 5s": 0.031, "In 5p": 0.14}}, "ground_state": {"method": "r²SCAN", "program": "our DFT code", "energy_above_hull_meV_per_atom": 25, "magnetic_order": "ferromagnetic"}, "notes_on_the_results": {"notes": ["Within 1.5 eV of the Fermi level the density of states, per eV and atom and averaged over about 0.1 eV, is highest (1.63) at −0.95 eV. Within 1.5 eV of the Fermi level it is lowest (0.18) at +0.60 eV."]}, "run_times": {"this_property": ["Our DFT code, r²SCAN single point with density of states (8 atoms, 384 k-points, 2,475-point k-mesh for the density of states, spin-polarised): 22 s on 16 vCPUs (AMD EPYC)."]}}